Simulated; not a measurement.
{"formula": "BiRu2O7", "space_group": "I2_12_12_1", "property": "surface energy and work function", "of": {"face": "(0 1 1)", "terminations": ["half a plane of O, with O at 0.45 Å beneath it as cut", "half a plane of O, with O at 1.40 Å beneath it as cut"], "pattern": "1 of 2 that end so"}, "method": {"name": "r²SCAN on a slab", "program": "dft", "known_error": "In our r²SCAN tests on four faces of Fe and Ni, work functions were 0.25 to 1.0 eV too low, and Fe's mean surface energy matched measurement; other magnets' are untested."}, "notes": ["The slab was started in the crystal's magnetic order, and no other was tried at the face.", "The surface stress is rough: in our test on one face of a metal, it went from 0.8 to 1.9 N/m with the mesh and the thickness.", "The moments are sizes, for each element's outermost atoms, however deep those lie. Each is within a sphere whose radius is about 0.4 of its atom's shortest bond, so a change in that bond at the face changes the value by that alone.", "The cut leaves half of one plane on each side, and a face that ends in a whole plane can have very different values.", "The slab's two sides differ, so its energy and stress are their means, and any pair of numbers is in the order of the terminations.", "The slab is bare and stoichiometric. A learned potential (PET-OMat) chose its cut and starting positions, from which r²SCAN relaxed it, with its middle held. A reconstruction may have been missed, and no other thickness was tried.", "The values leave out spin–orbit coupling.", "The remaining notes are on the crystal's structure and ground state.", "Without a U, r²SCAN can turn an insulating oxide or halide with moments into a metal.", "The magnetic orders were compared without spin–orbit coupling, which is strong on Ru, and can change which is lowest.", "r²SCAN can give a metal moments that are too large, or that the real one lacks, and can choose the wrong order."], "caution": "Some of these results are doubtful; see the notes after them.", "values": {"mean_surface_energy_J_per_m2": 0.64, "work_function_eV": [6.16, 6.71], "mean_tensile_surface_stress_averaged_over_directions_N_per_m": 0.8, "outer_atoms_move_out_from_slab_middle_A": [{"O": {"least": -0.29, "greatest": 0.27}}, {"O": {"least": -0.25, "greatest": 0.11}}], "moment_within_spheres_of_topmost_atoms_μB": [{"Ru": 0.28}, {"Ru": 0.54}], "their_moment_within_spheres_in_the_crystal_μB": [{"Ru": 1.12}, {"Ru": 1.04}]}, "structure": {"cell": {"a": 7.161, "b": 7.246, "c": 10.181}, "sites": [["Bi", "4b", 0.25, 0.199, 0], ["Ru", "4a", 0.9912, 0, 0.25], ["Ru", "4b", 0.25, 0.7401, 0], ["O", "4c", 0, 0.25, 0.1755], ["O", "4c", 0, 0.25, 0.5532], ["O", "4c", 0, 0.25, 0.8996], ["O", "8d", 0.1907, 0.4376, 0.3728], ["O", "8d", 0.1929, 0.0477, 0.3785]], "relaxed_in": "r²SCAN", "starting_structure": "a calculated one from the Materials Project", "slab": {"atoms": 80, "thickness_A": 11.8, "surface_cell": {"a": 7.16, "b": 12.5, "gamma": 90.0}}}, "ground_state": {"method": "r²SCAN", "program": "dft", "energy_above_hull_meV_per_atom": 94, "magnetic_order": "antiferromagnetic"}, "notes_on_the_results": {"notes": ["Relaxing forms new Ru–O bonds of 1.90 Å in place of severed ones.", "It moves O atoms by up to 2.4 Å, so the values are of a face that has rearranged, and may no longer end as it was cut.", "The cut breaks 6.7 Ru–O (1.86 to 2.02 Å) and 4.5 Bi–O (2.21 to 2.56 Å) bonds per nm², besides 4.5 Bi–O (2.97 Å) contacts, for the two new faces together.", "Another cut of this face gives 0.67 J/m², as the mean of its two sides."]}, "run_times": {"this_property": ["The learned potential PET-OMat, first guess at the structure, which DFT may not use (40 atoms): 10 s on 4 vCPUs (Intel Xeon).", "The learned potential PET-OMat, screening and relaxations of candidate slabs, 4 runs: from 2.5 min (at most 96 atoms, 1 face) to 6.7 min (at most 157 atoms, 2 faces) on 16 vCPUs, summing to 18 min.", "r²SCAN relaxation in a fixed cell, 4 runs (spin-polarised, cell with vacuum): from 6.8 min (80 atoms, 18 k-points, 10 steps) to 19 min (80 atoms, 24 k-points, 16 steps) on 16 vCPUs (AMD EPYC), summing to 51 min.", "r²SCAN single point, 7 runs (spin-polarised): from 2.2 min (40 atoms, 432 k-points) to 13 min (120 atoms, 36 k-points, cell with vacuum) on 16 vCPUs, summing to 45 min.", "Together these used 31 vCPU-hours.", "These runs were for 4 cuts of its faces together."]}}